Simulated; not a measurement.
{"formula": "AgCuHgSiSe4", "space_group": "I-4", "property": "Seebeck coefficient against doping and temperature", "of": {"carriers": "electrons"}, "method": {"name": "Boltzmann equation at a constant relaxation time, on r²SCAN's bands with spin–orbit coupling", "program": "The DFT code and BoltzTraP2 26.3.1", "known_error": "In our tests on six undoped semimetals at 300 K, it had the wrong sign in four, and missed the measured coefficients by 9 to 177 μV/K. In later tests with the DFT code on ScAs and WSi₂, whose bands overlap by over 1 eV, it had the right signs, and missed their small coefficients by up to 7 μV/K. In our tests on 18 doped crystals with gaps under 1 eV in r²SCAN, it missed 76 measured coefficients by 24 μV/K in the median, and nine in ten by under 100."}, "notes": ["BoltzTraP2 interpolated the bands from 247 k-points that symmetry leaves distinct, and misses further points near the edges by about 1 meV.", "The undoped values hang on the gap, and the coefficient above all on the assumption that electrons and holes have the same relaxation time.", "Each mass is that of one parabolic band with as many electrons and the same conductivity or Seebeck coefficient. Those are of the electrons alone, and count the undoped crystal's own among them.", "The values without an axis are for grains of all orientations side by side.", "While one sign of carrier conducts, the coefficient depends on how the relaxation time changes with energy, and not on its length. The second set of values has scattering in proportion to the density of states, which in doped crystals missed measurements by more, nearly always falling short, and sometimes had the wrong sign.", "Doping only moves the Fermi level in the static crystal's bands, which is crude at 10²¹ per cm³. Phonon drag and polarons are left out, and whether the crystal can be so doped or so heated isn't calculated.", "The remaining notes are on the crystal's structure and ground state.", "r²SCAN puts Cu's and Ag's filled d levels too high, so such a compound's gap is typically 0.6 to 1.1 eV too narrow, and can close."], "caution": "Some of these results are doubtful; see the notes after them.", "values": {"net_doping_per_cm3": [1e+18, 1e+19, 1e+20, 1e+21], "seebeck_coefficient_microvolt_per_K": {"300 K": [-147, -58, -51, null], "600 K": [-121, -114, -94, null], "900 K": [-105, -129, -131, null]}, "seebeck_coefficient_with_scattering_by_density_of_states_microvolt_per_K": {"300 K": [-76, -8, 30, null], "600 K": [-82, -30, 30, null], "900 K": [-58, -42, 19, null]}, "seebeck_coefficient_by_axis_microvolt_per_K": {"a": {"300 K": [-147, -58, -57, null], "600 K": [-124, -117, -104, null], "900 K": [-115, -139, -143, null]}, "c": {"300 K": [-148, -57, -31, null], "600 K": [-111, -108, -56, null], "900 K": [-75, -98, -82, null]}}, "conductivity_over_relaxation_time_1e18_per_ohm_m_s": {"300 K": [0.36, 2.2, 11, null], "600 K": [0.85, 2.1, 11, null], "900 K": [2.2, 2.8, 11, null]}, "conductivity_over_relaxation_time_by_axis_1e18_per_ohm_m_s": {"a": {"300 K": [0.39, 2.4, 13, null], "600 K": [0.92, 2.2, 13, null], "900 K": [2.5, 3.1, 13, null]}, "c": {"300 K": [0.3, 1.8, 7.6, null], "600 K": [0.71, 1.7, 7.0, null], "900 K": [1.8, 2.1, 6.3, null]}}, "undoped_seebeck_coefficient_microvolt_per_K": {"300 K": -204, "600 K": -110, "900 K": -101}, "undoped_seebeck_coefficient_with_scattering_by_density_of_states_microvolt_per_K": {"300 K": -194, "600 K": -90, "900 K": -59}, "undoped_seebeck_coefficient_by_axis_microvolt_per_K": {"a": {"300 K": -209, "600 K": -114, "900 K": -112}, "c": {"300 K": -193, "600 K": -99, "900 K": -71}}, "undoped_conductivity_over_relaxation_time_1e18_per_ohm_m_s": {"300 K": 0.076, "600 K": 0.77, "900 K": 2.2}, "undoped_conductivity_over_relaxation_time_by_axis_1e18_per_ohm_m_s": {"a": {"300 K": 0.083, "600 K": 0.83, "900 K": 2.4}, "c": {"300 K": 0.063, "600 K": 0.64, "900 K": 1.7}}, "undoped_carriers_of_each_sign_per_cm3": {"300 K": 1.8e+17, "600 K": 2.8e+18, "900 K": 1.2e+19}, "fermi_level_above_the_conduction_band_bottom_eV": {"300 K": [0.05, 0.19, 0.47, null], "600 K": [0.07, 0.17, 0.45, null], "900 K": [0.14, 0.18, 0.41, null]}, "conductivity_mass_in_electron_masses": {"300 K": [0.08, 0.13, 0.25, null], "600 K": [0.12, 0.14, 0.25, null], "900 K": [0.17, 0.18, 0.27, null]}, "seebeck_mass_in_electron_masses": {"300 K": [0.061, 0.091, 0.37, null], "600 K": [0.084, 0.1, 0.36, null], "900 K": [0.14, 0.16, 0.37, null]}, "highest_power_factor_over_relaxation_time_1e10_W_per_m_K2_s": {"300 K": 3.7, "600 K": 13, "900 K": 24}, "doping_at_that_power_factor_per_cm3": {"300 K": 1e+20, "600 K": 2e+20, "900 K": 2e+20}, "seebeck_coefficient_at_that_power_factor_microvolt_per_K": {"300 K": -52, "600 K": -90, "900 K": -116}, "with_a_coefficient_of_at_least_100_microvolt_per_K": {"highest_power_factor_over_relaxation_time_1e10_W_per_m_K2_s": {"300 K": 0.8, "600 K": 3.1}, "doping_at_that_power_factor_per_cm3": {"300 K": 2e+18, "600 K": 2e+19}, "seebeck_coefficient_at_that_power_factor_microvolt_per_K": {"300 K": -114, "600 K": -101}}, "gap_of_these_bands_eV": 0.14}, "structure": {"cell": {"a": 5.864, "c": 11.209}, "sites": [["Ag", "2a", 0, 0, 0], ["Cu", "2b", 0, 0, 0.5], ["Hg", "2c", 0, 0.5, 0.25], ["Si", "2d", 0, 0.5, 0.75], ["Se", "8g", 0.2034, 0.2641, 0.6251]], "relaxed_in": "r²SCAN", "starting_structure": "a calculated one from the Open Quantum Materials Database"}, "ground_state": {"method": "r²SCAN", "program": "dft", "energy_above_hull_meV_per_atom": 8, "magnetic_order": "none"}, "notes_on_the_results": {"notes": ["The undoped crystal's own electrons and holes change the coefficient by 10 μV/K or more up to 10¹⁸ per cm³ at 600 K and up to 10¹⁹ at 900 K, and the second set's often at heavier doping and lower temperature too. Those values hang on the gap, and on giving electrons and holes the same relaxation time. r²SCAN usually makes a gap too narrow. HSE06 gives these bands a gap of 0.80 eV.", "The bands have a gap of 0.14 eV, against a gap of 0.17 eV without spin–orbit coupling. A narrow gap or an overlap can change much with the method, and these results with it.", "Within 0.3 eV of their bottom, the conduction bands have minima at Γ (one valley).", "A null Seebeck coefficient at one doping is where the Fermi level would lie over 0.5 eV beyond the gap, which wasn't calculated.", "The highest power factor is sought among the dopings of 10¹⁷ to 10²¹ per cm³ that give the coefficient the carriers' own sign, and leave the Fermi level within 0.5 eV of the gap. At 300, 600 and 900 K it is still rising at one of those limits. At 300 and 600 K its coefficient is under 100 μV/K in size, so the carriers' own conduction of heat would leave a poor thermoelectric."]}, "run_times": {"this_property": ["r²SCAN+SOC single point with band energies, 4 runs (8 atoms, 5×5×5 k-mesh): from 17 s (bands at 15 k-points) to 55 s (bands at 143 k-points) on 16 vCPUs (AMD EPYC), summing to 2.2 min.", "BoltzTraP2, band interpolation and Boltzmann transport (8 atoms, 10 bands, 247 irreducible k-points): 11 s on 4 vCPUs (AMD EPYC).", "BoltzTraP2, band interpolation and search for valleys (8 atoms, 10 bands, 247 irreducible k-points): 10 s on 4 vCPUs (AMD EPYC).", "Together these used 36 vCPU-minutes."]}}